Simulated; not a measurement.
{"formula": "EuTiO3", "space_group": "Pm-3m", "property": "the elastic constants, and the bulk, shear and Young's moduli", "method": {"name": "small strains, starting from the crystal as relaxed in LDA", "program": "our DFT code", "run_in": "LDA", "as_run": ["Our DFT code strained the relaxed crystal, in LDA."], "in_general": "The cell is strained slightly along each independent direction, its atoms are relaxed, and the elastic constants are read from the stresses, in the ground state's own method and magnetic order. The moduli are Hill's means for a dense polycrystal at 0 K. They say how a perfect crystal gives at first, and nothing of when it yields or breaks. Our DFT code, VASP or ABINIT gives the forces and stresses, and our own scripts fit the constants to them. Outside our DFT code they also relax the atoms, and they correct VASP's stress for its cutoff.", "caveats": ["The ground state's runs didn't search the filling of the open d or f shell, so a state of lower energy, perhaps with a gap, may have been missed."]}, "notes": ["Our DFT code strained the relaxed crystal, in LDA."], "structure": {"cell": {"a": 3.839}, "sites": [["Eu", "1a", 0, 0, 0], ["Ti", "1b", 0.5, 0.5, 0.5], ["O", "3c", 0, 0.5, 0.5]], "relaxed_in": "LDA", "starting_structure": "a measured one from the Crystallography Open Database"}, "values": {"bulk_modulus_in_GPa": 211, "shear_modulus_in_GPa": 114, "Young's_modulus_in_GPa": 290}, "notes_on_the_results": {"notes": ["Elastic constants in GPa (atoms relaxed under strains of about 2%): C₁₁ = 403, C₁₂ = 115, C₄₄ = 97.4.", "A polycrystal, by Hill's mean: bulk modulus 211 GPa, shear modulus 114 GPa, Young's modulus 290 GPa, Poisson's ratio 0.27."]}, "run_times": {"this_calculation": ["Our DFT code, LDA relaxation in a fixed cell for the elastic constants, 3 runs (10 atoms, 13×13×13 k-mesh, spin-polarised, 1 step): 10 to 25 s each on 16 vCPUs, summing to 55 s."]}}